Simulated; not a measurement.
{"formula": "LiFe2P3O10", "space_group": "P2_1/m", "property": "refractive index and optical absorption", "method": {"name": "r²SCAN+U by independent particles, moved to HSE06's gap, without excitons, local fields, phonons or spin–orbit coupling", "program": "dft", "known_error": "We have no test on magnets, and in our tests on 54 other crystals with direct gaps over 1.2 eV, it missed the refractive index measured below the gap by 3% on average."}, "notes": ["In a magnet one shift for all transitions is crude, and those within an ion's own shell, which colour many such crystals, are missing.", "The onsets share the error of HSE06's gap. In our tests on 44 magnetic insulators of 3d metals, HSE06 missed the measured gap, mostly an edge of absorption, by 0.7 eV on average, and was usually too wide.", "Coordinates of k are in the reciprocal axes of the conventional cell.", "The remaining notes are on the crystal's structure and ground state.", "In our tests on oxides, the gap in r²SCAN with a U missed measured ones by 0.5 eV on average, and was about as often too wide as too narrow.", "r²SCAN+U can choose the wrong magnetic order, or give one to a crystal that really has none."], "caution": "Some of these results are doubtful; see the notes after them.", "structure": {"cell": {"a": 4.596, "b": 8.591, "c": 9.061, "beta": 96.72}, "sites": [["Li", "2a", 0, 0, 0], ["Fe", "4f", 0.0438, 0.0661, 0.3324], ["P", "2e", 0.3323, 0.25, 0.824], ["P", "2e", 0.4627, 0.25, 0.1403], ["P", "2e", 0.6059, 0.25, 0.5345], ["O", "2e", 0.3056, 0.25, 0.4458], ["O", "2e", 0.5578, 0.25, 0.9726], ["O", "2e", 0.5619, 0.25, 0.7081], ["O", "2e", 0.7572, 0.25, 0.235], ["O", "4f", 0.1607, 0.1016, 0.8184], ["O", "4f", 0.2213, 0.6016, 0.4859], ["O", "4f", 0.2831, 0.103, 0.1534]], "relaxed_in": "r²SCAN+U (U = 2.5 eV on Fe)", "starting_structure": "a calculated one from the Materials Project"}, "values": {"refractive_index_at_long_wavelengths": 1.68, "electronic_permittivity": 2.82, "refractive_index_at_589_nm": 1.69, "refractive_index_at_589_nm_by_polarisation": {"at 21° from c": 1.69, "at 28° from a": 1.69, "along b": 1.7}, "birefringence_at_long_wavelengths": 0.012, "birefringence_at_589_nm": 0.013, "abbe_number": 63, "onset_of_direct_absorption_at_1_per_μm_eV": 4.34, "onset_above_band_gap_eV": 0.32, "onset_of_direct_absorption_at_10_per_μm_eV": 7.3, "direct_absorption_at_589_nm_per_μm": 0, "efficiency_of_an_ideal_solar_cell_0.5_μm_thick_by_direct_absorption_percent": 0.0}, "ground_state": {"method": "r²SCAN+U", "program": "dft", "energy_above_hull_meV_per_atom": 0, "magnetic_order": "antiferromagnetic"}, "notes_on_the_results": {"notes": ["Every transition is moved up by 0.72 eV, which makes the least direct gap 4.07 eV, as in HSE06. The band gap in HSE06 is 4.02 eV, and without phonons nothing is absorbed between the two.", "The transition across r²SCAN+U's least direct gap, at the zone-boundary point k = (0.5, 0.5, −0.5), is forbidden or nearly so: its Kane energy 2|p|²/m is under 0.01 eV. No transition at that point up to 3.0 eV higher has a mean Kane energy of 1 eV.", "Some polarisation reaches 1 per μm at 4.08 eV, but from 4.39 to 5.65 eV none does, and only at 5.88 eV do they all. The first polarisation lies perpendicular to the bc plane and the last at 27° from c, 64° apart. In between, the strongest absorption falls back to 0.00 per μm, at 4.62 eV.", "A weaker band lies below the main absorption, and the onset at 1 per μm may be either's."]}, "run_times": {"this_property": ["HSE06 single point with band energies (32 atoms, 16 k-points, bands at 4 k-points, spin-polarised): 1.9 min on 16 vCPUs (Intel Xeon).", "r²SCAN+U single point with independent-particle optics (32 atoms, 108 k-points, 213 bands, k·p interpolation between the k-points, spin-polarised): 5.6 min on 16 vCPUs (Intel Xeon).", "r²SCAN+U single point with independent-particle optics (32 atoms, 108 k-points, 1 k-point for the optics, 67 empty bands, spin-polarised): 3.6 min on 16 vCPUs (Intel Xeon).", "Together these used 2.9 vCPU-hours."]}}